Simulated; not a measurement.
{"formula": "C5H9EuN2O8", "space_group": "C222_1", "property": "orbital make-up of the electronic states", "method": {"name": "r²SCAN+rVV10, with Löwdin's projections of the states", "program": "our DFT code", "known_error": "In our tests on 61 crystals, our DFT code and VASP agreed within 0.05 eV on a centre and 1 point on a share nine times in ten, but another choice of orbitals often changes a share by 10 to 60% of itself, and typically moves a centre by 0.1 eV, or by 0.3 for an early metal's d and 0.7 for a metal's p."}, "notes": ["Our DFT code projects the states on free atoms' orbitals, made orthogonal by Löwdin's method, and our own script averages over energy, so counts and shares are approximate.", "A shell's centre is the mean energy of the middle 80% of its filled states, over all its element's atoms, and its marks are the means around their 10% and 90% points. Its count includes its share of the bonds, so a formally empty shell has one too.", "What a shell has below the lowest energy that is counted, as in the 2s bands of N, O and F, is left out, so its count can be short.", "Energies are from the valence-band top, and states are counted down to −12 eV. A shell may have gaps between its marks, so its centre is a mean and needn't be a level. Weight in a distant band can pull a mark far out, and the centre too.", "The shares of the highest filled and the lowest empty state are means over any states that are degenerate with them. Those within 0.3 eV can differ, since a flatter band nearby can outweigh that state.", "The rest of the states lies in shells that aren't named, such as most elements' outer s, or in no orbital, as between the atoms. Most metals' empty p shells aren't projected on, so their neighbours' counts and shares take in part of that weight.", "The d shell of Eu is wide enough to take in part of the neighbours' states, so its weight in the filled states can be too high.", "These states are calculated without spin–orbit coupling, which would split Eu 4f.", "The remaining notes are on the crystal's structure and ground state.", "r²SCAN puts Eu's filled 4f levels too high, which narrows the gap of a compound of divalent Eu or closes it, and its volume can be 5% too small. It also binds trivalent Eu too weakly, by about 0.6 eV for each Eu atom beyond its usual error, in our test against measurement.", "Beside the open 4f shell of trivalent Ce, Eu or Yb, the gap in r²SCAN+rVV10 usually opens at the 4f levels, and was 4 to 8 times too narrow in our tests on five oxides.", "r²SCAN+rVV10 can choose the wrong magnetic order, or give one to a crystal that really has none."], "caution": "The crystal's structure or ground state is in some doubt; see the notes after the results.", "structure": {"cell": {"a": 6.692, "b": 18.586, "c": 8.54}, "sites": [["N", "8c", 0.1391, 0.0591, 0.3315], ["H", "4a", 0.2608, 0, 0], ["H", "4b", 0, 0.1502, 0.25], ["H", "4b", 0, 0.8111, 0.25], ["H", "8c", 0.1578, 0.0047, 0.3268], ["H", "8c", 0.2042, 0.214, 0.0471], ["H", "8c", 0.2345, 0.09, 0.3963], ["Eu", "4b", 0, 0.3564, 0.25], ["C", "4a", 0.426, 0, 0], ["C", "4b", 0, 0.0916, 0.25], ["C", "4b", 0, 0.8705, 0.25], ["C", "8c", 0.2348, 0.26, 0.9682], ["O", "8c", 0.0158, 0.4522, 0.0753], ["O", "8c", 0.1613, 0.0979, 0.7806], ["O", "8c", 0.1772, 0.321, 0.0116], ["O", "8c", 0.1749, 0.2521, 0.3422]], "relaxed_in": "r²SCAN+rVV10", "starting_structure": "a measured one from the Crystallography Open Database"}, "values": {"filled_shells": {"N 2p": {"electrons_per_atom": 4.1, "centre_eV": -5.58, "lower_mark_eV": -10.0, "upper_mark_eV": -1.0}, "H 1s": {"electrons_per_atom": 0.7, "centre_eV": -6.21, "lower_mark_eV": -9.8, "upper_mark_eV": -0.7}, "Eu 5d": {"electrons_per_atom": 1.2, "centre_eV": -4.27, "lower_mark_eV": -7.5, "upper_mark_eV": -1.0}, "Eu 4f": {"electrons_per_atom": 6.2, "centre_eV": -0.7, "lower_mark_eV": -1.5, "upper_mark_eV": -0.1}, "C 2p": {"electrons_per_atom": 2.0, "centre_eV": -5.82, "lower_mark_eV": -8.8, "upper_mark_eV": -4.1}, "O 2p": {"electrons_per_atom": 4.7, "centre_eV": -2.86, "lower_mark_eV": -6.8, "upper_mark_eV": -0.6}}, "shares_within_0.3_eV_of_the_valence_band_top_percent": {"Eu 4f": 73, "O 2p": 24, "H 1s": 1, "the rest": 1}, "shares_within_0.3_eV_of_the_conduction_band_bottom_percent": {"Eu 4f": 86, "O 2p": 11, "the rest": 1}, "shares_of_the_highest_filled_state_percent": {"Eu 4f": 62, "O 2p": 35, "H 1s": 1, "the rest": 2}, "shares_of_the_lowest_empty_state_percent": {"Eu 4f": 89, "O 2p": 8, "H 1s": 1, "the rest": 1}, "other_spins_edge_below_the_valence_band_top_eV": 0.36, "other_spins_edge_above_the_conduction_band_bottom_eV": 3.85, "top_and_bottom_have_opposite_spins": false}, "ground_state": {"method": "r²SCAN+rVV10", "program": "our DFT code", "energy_above_hull_meV_per_atom": 131, "magnetic_order": "ferromagnetic", "kind_of_order_is_decided_in_this_method": false}, "notes_on_the_results": {"notes": ["The remaining notes are on the crystal's structure and ground state.", "Its Eu has a moment of about 6 μB, which marks it as trivalent, or nearly so. The real trivalent ion has no moment in its ground state, since its orbital moment, which is left out here, cancels its spin. r²SCAN+rVV10 also puts its one empty majority-spin 4f level at or just above the Fermi level, which closes any real gap or makes it far too narrow.", "The magnetic order is undecided, since the lowest states are too close to rank with confidence."]}, "run_times": {"this_property": ["Our DFT code, r²SCAN+rVV10 single point with density of states (50 atoms, 100 k-points, 567-point k-mesh for the density of states, spin-polarised): 4.5 min on 16 vCPUs (AMD EPYC)."]}}